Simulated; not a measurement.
{"formula": "SrTiO3", "space_group": "R-3c", "property": "point defect", "of": {"defect": "Cl on O's site"}, "method": {"name": "r²SCAN supercell at one k-point, searched from several starting structures in PBEsol, relaxed in VASP, given its energies by single points in our DFT code, corrected for its size, and set against HSE06's band edges", "program": "VASP 6.6.1 for the supercells' structures, with our DFT code for their energies, our DFT code for the band edges and the permittivity, and pydefect 0.10.1 for the correction", "known_error": "Twenty donors' levels were 0.15 eV from measured ones on average, but the seven deeper than 0.1 eV were 0.4 off and the worst 1.4; formation energies were 0.5 eV off for Schottky and Frenkel pairs, nearly all in halides, and a like calculation of neutral oxygen vacancies was 0.8 eV off. All those tests but the oxygen vacancies' had VASP's energies for the supercells, and not our DFT code's. The cells weren't relaxed again in our DFT code, which would usually change the energies only slightly."}, "notes": ["Charges from +1 to −1 were calculated, in a supercell of 60 atoms whose images lie 9.6 Å apart. There, at one mean-value k-point, away from Γ, VASP relaxed nine defect structures with PBEsol, and then, with r²SCAN, the best at each charge that the defect held. A relaxation stops, often at its first step in the second functional, once it is predicted to gain under 4 meV more in the first or 8 meV in the second, and that gain is counted. One that runs out of steps may have up to 50 meV left. The size correction (after Kumagai and Oba) uses a static permittivity taken as over 200. In our DFT code's perturbation theory with r²SCAN a polar vibration is imaginary, at 92i cm⁻¹, so the crystal has no static permittivity of its own, and that vibration is taken as real and very soft.", "Only the nearest neighbours are listed, so longer bonds may be left out. In such a compound of Ti, HSE06's gap may be too wide as well as too narrow, and the levels' depths err with it. The edges' error also passes into the formation energies of charged states, and of those with a shallow or localised carrier.", "The remaining notes are on the crystal's structure and ground state.", "The gap in r²SCAN is typically 20 to 30% too narrow, by our tests."], "caution": "Some of these results are doubtful; see the notes after them.", "structure": {"cell": {"a": 5.526, "c": 13.518}, "sites": [["Sr", "6a", 0, 0, 0.25], ["Ti", "6b", 0, 0, 0], ["O", "18e", 0.4815, 0, 0.25]], "relaxed_in": "r²SCAN", "starting_structure": "a calculated one from the Open Quantum Materials Database"}, "values": {"host_band_gap_eV": 3.4, "stable_charges": [1, 0], "further_charges_may_be_stable": true, "transition_levels": [{"charges": "+1/0", "above_valence_band_eV": 3.4, "below_conduction_band_eV": 0.0, "kind": "shallow donor"}], "formation_energy_with_fermi_level_at_valence_band_top_eV": {"+1": -0.87, "0": 2.53}, "formation_energy_with_fermi_level_in_mid_gap_eV": 0.83, "growth_for_these_energies": {"favours_the_defect": "most", "chemical_potentials_from_elements_at_0_K_eV": {"Cl": -3.1, "O": -4.65}, "in_equilibrium_with": ["solid SrCl₂ from the Materials Project", "solid TiO from the Materials Project"]}}, "ground_state": {"method": "r²SCAN", "program": "our DFT code", "energy_above_hull_meV_per_atom": 0, "magnetic_order": "none"}, "notes_on_the_results": {"notes": ["By its imaginary polar vibration the perfect crystal would distort at 0 K, and these numbers are for the undistorted form.", "Aligned by the mean electrostatic potential, HSE06's valence-band top lies 0.70 eV below r²SCAN's, and its conduction-band bottom 0.40 eV above r²SCAN's, whose gap is 2.31 eV with the supercell's settings. Unless it is said below, a deep level stays put while those edges move, so its depth changes by that edge's shift.", "The formation energies and levels are from single points in our DFT code with r²SCAN, at the same k-point, on the structures that VASP relaxed: the perfect cell's and the defect's at a charge of +1. The elements' energies are our DFT code's too, as the chemical potentials are. The structures, the spins, the orbitals that decide which states count and the band masses are VASP's. So are r²SCAN's own gap and band edges above.", "The level (+1/0) is shallow: no deeper state of its electron was found by a search that began in PBEsol, and a hydrogen-like model with a calculated band mass of 0.86 free-electron masses binds it by under 0.01 eV.", "At a charge of +1, it has 2 Ti at 2.30 Å and 4 Sr at 2.72 to 3.07 Å, where O had 2 Ti at 1.96 Å and 4 Sr at 2.66 to 2.87 Å.", "At a charge of −1 the extra electrons spread widely from each of the search's usual starting structures that settled in PBEsol, whose conduction band lies too low. So three distorted starting structures were relaxed again at a k-point where that band lies 0.13 eV higher. None gave a settled structure with those electrons localised in the gap. A DX centre isn't ruled out.", "Cl₂ and O₂ are taken as no richer than at 1000 K and 1 bar, and all else is at 0 K. With the Fermi level less than 0.87 eV above the valence-band top its energy is below zero, so it would form until it had pushed the Fermi level back. The supercell's shape and volume were held, and the strain around this Cl reaches its images, so the formation energies may be too high or too low."]}, "run_times": {"this_property": ["Our DFT code, r²SCAN single point, 4 runs: from 6 s (10 atoms, 4×4×4 k-mesh) to 20 s (60 atoms, 1 k-point) on 4 vCPUs, summing to 45 s.", "Our DFT code, HSE06 single point (10 atoms, 4×4×4 k-mesh): 10 s on 16 vCPUs (AMD EPYC).", "Our DFT code, r²SCAN single point with band energies (10 atoms, 243 k-points, bands at 4 k-points): 7 s on 4 vCPUs (AMD EPYC).", "Our DFT code, r²SCAN DFPT Γ-point phonons, permittivity and Born charges with their ground state (10 atoms, 5×5×5 k-mesh, further k-points of its own for the field's response): 19 s on 16 vCPUs (AMD EPYC).", "pydefect, finite-size charge corrections, 9 runs: 2 to 3 s each on 4 vCPUs, summing to 20 s.", "Its runs, timed or not, include those on the perfect crystal, and any on an element, but not those behind its hull of competing phases."]}}